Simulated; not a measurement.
{"formula": "TmOI", "space_group": "P4/nmm", "property": "lattice thermal conductivity", "of": {"temperature_K": 600}, "method": {"name": "the phonons' Boltzmann equation with three-phonon, four-phonon and isotope scattering, and wave-like tunnelling between branches, on forces from r²SCAN+rVV10", "program": "Our DFT code, phono3py 4.13 and FourPhonon 1.3, with our own scripts for the force constants", "known_error": "In our test of r²SCAN+rVV10 near 300 K on 14 crystals of layers or chains, and none of molecules, it was typically a factor of 1.4 from the measured value, and mostly too high."}, "notes": ["The conductivity is a mean over directions, for the perfect lattice as it is at 0 K, whether or not that survives to this temperature.", "The force constants were fitted to the forces in 108 randomly displaced supercells, with Born charges found by perturbation theory in our DFT code with r²SCAN.", "Across weak bonds the value is the least sure: in three layered crystals, other random supercells moved it by 11 to 24%, and the ratio of the best direction to the worst by up to 37%.", "The strongest bonds set the cubic forces' share, which says little of a loosely held atom.", "The carriers' medians are weighted by the heat that each mode carries, and that of the free path needn't be the product of the other two. These medians follow whichever modes still carry the heat, so more scattering can raise them.", "The carriers' speed along a direction is only its part that way, and the figures that name no direction are of the mean.", "Branches are counted from the lowest at each wavevector.", "The phonons' mesh has 2,023 wavevectors, and a listed mode's share of the heat is that of all its equivalent wavevectors together. The modes nearest Γ also stand for the longer waves that the mesh misses, so their shares, and those of the lowest frequencies, depend on the mesh. The four-phonon rates are sampled at random, so the lifetime and share of a mode that is scattered mostly that way can be far off.", "Tunnelling between branches is in the conductivity, and is left out of the shares of the heat and of the medians.", "The 4f levels of Tm, which scatter phonons and hold heat in a real crystal, are left out.", "Wavevectors q are in the reciprocal axes of the conventional cell.", "Our tests of these vibrations against measurement had no crystal with a partly filled 4f shell in the core.", "The values leave out spin–orbit coupling.", "The remaining notes are on the crystal's structure and ground state.", "Tm is calculated as trivalent, with its 4f electrons held in the core, so their moment and levels are left out. Its PAW file is pslibrary's, regenerated with an added f projector that was set by agreement with VASP.", "Tm's empty 4f level may really lie below the conduction band, and narrow the gap.", "The gap in r²SCAN+rVV10 is usually too narrow, unless a real 4f level lies inside it.", "With spin–orbit coupling a gap in r²SCAN+rVV10 is usually too narrow, so it needn't be nearer the real one than the gap without.", "The ground state's values with spin–orbit coupling are our DFT code's without it, plus the changes that VASP finds in r²SCAN, since our DFT code can't add it with our PAW files that hold 4f electrons in the core."], "caution": "Some of these results are doubtful; see the notes after them.", "values": {"conductivity_W_per_m_K": 2.9, "conductivity_by_axis_W_per_m_K": {"a": 4.1, "b": 4.1, "c": 0.36}, "isotopically_pure_conductivity_W_per_m_K": 2.9, "conductivity_in_100_nm_grains_W_per_m_K": 2.4, "conductivity_by_axis_within_one_100_nm_grain_W_per_m_K": {"a": 3.5, "b": 3.5, "c": 0.27}, "frequency_below_which_heat_is_carried_in_100_nm_grains_cm-1": {"50%": 73, "90%": 446}, "percent_of_heat_by_the_lowest_three_branches_in_100_nm_grains": 52, "lattice_thermal_diffusivity_mm2_per_s": 1.6, "isochoric_heat_capacity_MJ_per_m3_K": 1.76, "heat_carriers": {"median_free_path_nm": 5.0, "median_speed_km_per_s": 2.3, "median_lifetime_ps": 2.5, "percent_of_heat_capacity_that_carries_half_the_heat": 5.8}, "heat_carriers_along_the_best_direction": {"median_speed_km_per_s": 2.0, "median_lifetime_ps": 2.5, "percent_of_heat_capacity_that_carries_half_the_heat": 3.9}, "heat_carriers_along_the_worst_direction": {"median_speed_km_per_s": 1.2, "median_lifetime_ps": 22, "percent_of_heat_capacity_that_carries_half_the_heat": 0.09}, "frequency_below_which_heat_is_carried_cm-1": {"50%": 62, "90%": 435}, "percent_of_heat_by_frequency_cm-1": {"0 to 50": 42, "50 to 100": 30, "100 to 150": 5, "150 to 200": 3, "200 to 250": 0, "250 to 300": 0, "300 to 350": 0, "350 to 400": 4, "400 to 450": 8, "450 to 500": 4, "over 500": 4}, "percent_of_heat_by_branch": {"1": 13, "2": 21, "3": 25, "4": 5, "5": 3, "6": 3, "7 to 18": 30}, "modes_that_carry_the_most_heat": [{"branch": 3, "at": "q = (1/17, 0, 1/7)", "equivalent_wavevectors": 8, "frequency_cm-1": 24, "speed_km_per_s": 4.1, "lifetime_ps": 29, "percent_of_heat": 3.4}, {"branch": 3, "at": "q = (1/17, 0, 0)", "equivalent_wavevectors": 4, "frequency_cm-1": 22, "speed_km_per_s": 4.3, "lifetime_ps": 43, "percent_of_heat": 3.2}, {"branch": 3, "at": "q = (1/17, 0, 2/7)", "equivalent_wavevectors": 8, "frequency_cm-1": 26, "speed_km_per_s": 3.4, "lifetime_ps": 21, "percent_of_heat": 1.4}, {"branch": 2, "at": "q = (1/17, 1/17, 1/7)", "equivalent_wavevectors": 8, "frequency_cm-1": 21, "speed_km_per_s": 2.6, "lifetime_ps": 32, "percent_of_heat": 1.4}, {"branch": 3, "at": "q = (1/17, 1/17, 1/7)", "equivalent_wavevectors": 8, "frequency_cm-1": 31, "speed_km_per_s": 3.7, "lifetime_ps": 15, "percent_of_heat": 1.3}, {"branch": 2, "at": "q = (1/17, 0, 0)", "equivalent_wavevectors": 4, "frequency_cm-1": 12, "speed_km_per_s": 2.3, "lifetime_ps": 44, "percent_of_heat": 1.0}, {"branch": 2, "at": "q = (1/17, 0, 1/7)", "equivalent_wavevectors": 8, "frequency_cm-1": 14, "speed_km_per_s": 2.1, "lifetime_ps": 29, "percent_of_heat": 1.0}, {"branch": 2, "at": "q = (1/17, 1/17, 0)", "equivalent_wavevectors": 4, "frequency_cm-1": 20, "speed_km_per_s": 2.7, "lifetime_ps": 36, "percent_of_heat": 0.9}], "heat_capacity_weighted_anharmonic_linewidth_percent_of_frequency": 3.8, "cubic_forces_at_classical_thermal_displacements_percent_of_harmonic": 20, "four_phonon_percent_of_heat_carrying_phonons_scattering": 18, "tunnelling_percent_of_conductivity": 5}, "structure": {"origin_choice": 2, "cell": {"a": 3.85, "c": 9.156}, "sites": [["Tm", "2c", 0.25, 0.25, 0.1155], ["O", "2a", 0.75, 0.25, 0], ["I", "2c", 0.25, 0.25, 0.6786]], "relaxed_in": "r²SCAN+rVV10", "starting_structure": "a measured one from the Crystallography Open Database"}, "ground_state": {"method": "r²SCAN+rVV10", "program": "our DFT code", "energy_above_hull_meV_per_atom": 0, "magnetic_order_without_4f_moments": "none"}, "notes_on_the_results": {"notes": ["The conductivity would be 27% higher without four-phonon scattering, and 6% lower in the relaxation-time approximation.", "Our own correction for the longest sound waves, which phono3py's mesh samples poorly, gives 6% of the conductivity.", "The grains' walls are taken to scatter every phonon. The conductivity in grains includes 0.15 W/(m K) of tunnelling, which was calculated again with the walls' scattering added to the modes' widths. The values by axis within one grain include tunnelling.", "Tunnelling isn't calculated again for the mean values without four-phonon scattering and with one isotope of each element, but is held at 0.15 W/(m K).", "By the fitted force constants, the lowest optical mode at Γ is 55 cm⁻¹, moving the atoms mostly perpendicular to c, with 100% of its kinetic energy on I; and the lowest mode of the waves that double the cell, at Z, is 16 cm⁻¹, moving the atoms mostly perpendicular to c, with 64% of its kinetic energy on Tm and 31% on I. Under 40 cm⁻¹ the fit can be off by tens of cm⁻¹, and can hide a weak instability. A mode can be low because its atoms are heavy, so these shares needn't show which atom is held most loosely.", "A separate calculation of its harmonic spectrum, by frozen waves, found no imaginary mode at its own wavevectors.", "The remaining notes are on the crystal's structure and ground state.", "Learned potentials relaxed some other structures of this formula and put them higher, and DFT didn't calculate them, so one may still be lower.", "The ground state's band edges weren't searched for again with spin–orbit coupling, so its gap with that may be too wide."]}, "run_times": {"this_property": ["Drawing of randomly displaced supercells: 1 s on 4 vCPUs (AMD EPYC).", "Our DFT code, r²SCAN+rVV10 single point, 112 runs: from 13 s (18 atoms, 12 k-points) to 30 s (30 atoms, 2×2×2 k-mesh) on 4 vCPUs (AMD EPYC), summing to 39 min.", "Our DFT code, r²SCAN DFPT permittivity and Born charges with their ground state (6 atoms, 72 k-points, 480-point k-mesh for the field's response in a reduced basis, 1,536-point k-mesh for the sum of the electric susceptibility): 4.3 min on 4 vCPUs (AMD EPYC).", "phono3py and FourPhonon, phonon Boltzmann transport with three-phonon scattering and randomly sampled four-phonon processes, after a fit of force constants to given forces (6 atoms, 2,023 three-phonon q-points): 3.1 min on 16 vCPUs (AMD EPYC).", "Together these used 3.7 vCPU-hours."]}}